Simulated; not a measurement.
{"formula": "Sc3Au2Sn", "space_group": "Cmmm", "property": "Mössbauer parameters", "of": {"nucleus": "119Sn"}, "method": {"name": "r²SCAN", "program": "dft", "known_error": "In our tests its isomer shifts missed 27 measured ones by 0.12 mm/s on average, and its splittings were typically a quarter off, and too large for tin(II)."}, "notes": ["The parameters are for atoms at rest. Velocities are for the γ ray of 23.87 keV. The splitting has the sign of eQVzz, for the excited level's tabulated quadrupole moment Q of −132 mb (Stone, IAEA, INDC(NDS)-0833, 2021).", "The isomer shift is against CaSnO₃ or SnO₂, from the density at the nucleus by a straight line that is fitted to the measured shifts of 27 sites. How well it ranks similar crystals hasn't been tested.", "Spin–orbit coupling is left out, which can move the gradients at and beside Au and Sn. In our tests it moved some heavy elements' by next to nothing, and Bi's in Bi₂Se₃ by over half.", "Where the asymmetry is near 1, the signs and Vzz's axis say little."], "values": {"sites": {"Sn": {"isomer_shift_mm_per_s": 1.95, "quadrupole_splitting_mm_per_s": 0.57, "Vzz_1e21_V_per_m2": -6.09, "asymmetry": 0.92, "Vzz_axis": "along a"}}}, "structure": {"cell": {"a": 4.889, "b": 14.639, "c": 3.427}, "sites": [["Sc", "2a", 0, 0, 0], ["Sc", "4i", 0, 0.3249, 0], ["Au", "4j", 0, 0.1637, 0.5], ["Sn", "2c", 0.5, 0, 0.5]], "relaxed_in": "r²SCAN", "starting_structure": "a calculated one from the Alexandria database"}, "ground_state": {"method": "r²SCAN", "program": "dft", "energy_above_hull_meV_per_atom": 80, "magnetic_order": "none"}, "notes_on_the_results": {"notes": ["By Löwdin's projections, Sn's valence shell holds 1.47 s and 3.38 p electrons, of which the p orbital along the axis of Vzz holds 1.20 electrons, and the two across it 1.09 each on average. These counts move charge from anions to cations, so they compare only between sites with like neighbours, and to about 0.03 electron. In our tests an imbalance of under 0.2 electron followed the gradient poorly. In a few test crystals an s electron was worth about +3.6 mm/s of shift, and a p electron −0.4."]}, "run_times": {"this_property": ["r²SCAN single point with electric field gradients (6 atoms, 3,072 k-points): 15 s on 16 vCPUs (AMD EPYC).", "r²SCAN single point with electric field gradients (6 atoms, 1,404 k-points): 28 s on 4 vCPUs (AMD EPYC).", "r²SCAN single point (6 atoms, 720 k-points): 21 s on 4 vCPUs (AMD EPYC).", "Together these used 7.3 vCPU-minutes."]}}